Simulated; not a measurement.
{"formula": "Hf2TiPtN", "space_group": "P4/mmm", "property": "a calculation that gave no result", "of": {"calculation": "magnetocrystalline anisotropy", "settings": {"functional": "r2SCAN", "self-consistent": false}}, "method": {"name": "magnetocrystalline anisotropy, for the crystal as relaxed in r²SCAN", "program": "dft"}, "caution": "The crystal's structure or ground state is in some doubt; see the notes after the results.", "structure": {"cell": {"a": 4.359, "c": 4.096}, "sites": [["Hf", "2e", 0, 0.5, 0.5], ["Ti", "1a", 0, 0, 0], ["Pt", "1c", 0.5, 0.5, 0], ["N", "1b", 0, 0, 0.5]], "relaxed_in": "r²SCAN", "starting_structure": "a calculated one from the Alexandria database"}, "ground_state": {"method": "r²SCAN", "program": "dft", "energy_above_hull_meV_per_atom": 98, "magnetic_order": "antiferromagnetic", "kind_of_order_is_decided_in_this_method": false}, "notes_on_the_results": {"notes": ["The anisotropy is not settled, since the spins' response to spin–orbit coupling could not be solved.", "The remaining notes are on the crystal's structure and ground state.", "The magnetic order is undecided, since the lowest states are too close to rank with confidence. Only some starts reach its moments, and DFT often gives such a metal moments that the real one lacks, so this one's may not be real.", "Spin–orbit coupling takes the ground state's density of states at the Fermi level from 0.42 to 0.52 per eV per atom."]}, "run_times": {"this_calculation": ["r²SCAN single point with force-theorem magnetic anisotropy, stopped by an error (10 atoms, 7×7×7 k-mesh, spin-polarised): 85 s on 16 vCPUs (Intel Xeon)."]}}